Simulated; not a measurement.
{"formula": "Cu2ZnSiSe4", "space_group": "Pmn2_1", "property": "vacancy", "of": {"defect": "Se vacancy", "site": ["Se", "2a", 0, 0.6813, 0.3471], "charge": 0}, "method": {"name": "r²SCAN supercell, relaxed in a fixed cell", "program": "dft", "known_error": "In 25 pure metals the vacancy's energy was 0.3 eV from the measured one on average and up to 1.1 eV off, and five vacancies other than O's in compounds with a gap were 0.2 to 1.1 eV too low; no alloy or metallic compound was checked, and of magnetic compounds only two oxides, whose O vacancies were 0.3 and 0.9 eV too high."}, "notes": ["It is in a supercell of 64 atoms that repeats every 12.1 Å.", "In the compound the chemical potential of Se is at most its element's, and wherever it is lower, the vacancy costs less by as much.", "Only the neutral defect was calculated, though in a crystal with a gap a charged one may cost less.", "An element's sites are numbered in the order in which the structure lists them.", "The remaining notes are on the crystal's structure and ground state.", "r²SCAN puts Cu's and Ag's filled d levels too high, so such a compound's gap is typically 0.6 to 1.1 eV too narrow, and can close."], "structure": {"cell": {"a": 7.738, "b": 6.772, "c": 6.452}, "sites": [["Cu", "4b", 0.2478, 0.1732, 0], ["Zn", "2a", 0, 0.3484, 0.4898], ["Si", "2a", 0, 0.6687, 0.9899], ["Se", "2a", 0, 0.3493, 0.8726], ["Se", "2a", 0, 0.6813, 0.3471], ["Se", "4b", 0.2399, 0.8369, 0.8703]], "relaxed_in": "r²SCAN", "starting_structure": "a calculated one from the Materials Project"}, "values": {"formation_energy_with_its_atom_put_in_its_element_eV": 2.68, "the_same_with_no_atom_moved_eV": 3.72, "element_as": "trigonal Se (space group P3_121)", "change_of_net_moment_muB": 0.0}, "ground_state": {"method": "r²SCAN", "program": "dft", "energy_above_hull_meV_per_atom": 4, "magnetic_order": "none"}, "notes_on_the_results": {"notes": ["Of the sites that DFT relaxed, the cheapest is Se2.", "Relaxing moves the nearest atoms: 1 Si by 0.20 Å inwards; 2 Cu by 1.20 Å inwards on average; 1 Zn by 0.16 Å inwards. The distances that shorten by 0.4 Å or more, to under 3.6 Å, are 1 Cu–Cu from 3.90 to 2.40 Å, 2 Cu–Si from 3.97 to 2.41 Å, 2 Cu–Zn from 3.78 to 2.60 Å, 2 Cu–Se from 4.06 to 3.24 Å and 2 Cu–Zn from 3.99 to 3.55 Å.", "The crystal's gap in r²SCAN is 0.92 eV, and the vacancy leaves 2.0 empty states in it, about 0.5 eV above the valence band. Its filled levels lie in the valence band or near it, so any electrons that it frees lie that low, which doesn't rule out a deep donor.", "A learned potential (PET-OMat) gave DFT its first guesses. It also pushed the atoms around this vacancy to look for other minima, and found two low ones, of which DFT took the lowest. That led DFT to the form that counts. Such a search can miss a still lower one. Also relaxed: Se1 from a pushed guess, 0.06 eV higher (its largest move is Cu's 1.49 Å and its shortest new contact is Cu–Cu at 2.39 Å); Se1 from another pushed guess, 0.10 eV higher (its largest move is Cu's 1.65 Å and its shortest new contact is Cu–Si at 2.28 Å); Se2 from its first guess, 0.20 eV higher (its largest move is Zn's 0.84 Å and its shortest new contact is Si–Zn at 2.62 Å); Se1 from its first guess, 0.27 eV higher; Se3 from a pushed guess, 0.29 eV higher; Se3 from another pushed guess, 0.33 eV higher; Se1 from another pushed guess, 0.36 eV higher; Se3 from another pushed guess, 0.39 eV higher; Se3 from another pushed guess, 0.41 eV higher; Se3 from its first guess, 0.50 eV higher; Se3 from another pushed guess, 0.52 eV higher."]}, "run_times": {"this_property": ["The learned potential PET-OMat, relaxations of a supercell with a vacancy (63 atoms, 3 defect positions): 1.9 min on 16 vCPUs (AMD EPYC).", "r²SCAN relaxation in a fixed cell, 12 runs (63 atoms, 2×2×2 k-mesh): from 45 s to 83 s (both of those: 7 steps) on 16 vCPUs, summing to 13 min.", "r²SCAN relaxation in a fixed cell, 4 runs (2×2×2 k-mesh): from 98 s (64 atoms, 5 steps) to 5.8 min (63 atoms, 10 steps) on 4 vCPUs, summing to 11 min.", "r²SCAN relaxation in a fixed cell (63 atoms, 2×2×2 k-mesh, 13 steps): 7 s on one H100 GPU.", "r²SCAN single point, 25 runs: from 23 s (16 atoms, 32 k-points) to 6.2 min (63 atoms, 2×2×2 k-mesh, spin-polarised) on 4 vCPUs, summing to 72 min.", "r²SCAN single point, 5 runs (63 atoms, 2×2×2 k-mesh, spin-polarised): 4 to 5 s each on one H100 GPU, summing to 22 s.", "r²SCAN single point, 10 runs (63 atoms, 2×2×2 k-mesh): from 25 s to 97 s (spin-polarised) on 16 vCPUs, summing to 9.7 min.", "Together these used 12 vCPU-hours and 29 s of an H100.", "Its runs, timed or not, include those on the perfect crystal, but not any shared ones behind its element's energy."]}}